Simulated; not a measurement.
{"formula": "FeAl2O4", "space_group": "Fd-3m", "property": "the elastic constants, and the bulk, shear and Young's moduli", "method": {"name": "small strains, starting from the crystal as relaxed in vdW-DF3-opt2", "program": "VASP 6.6.1", "run_in": "vdW-DF3-opt2", "as_run": ["VASP strained the relaxed crystal, in vdW-DF3-opt2."], "in_general": "The cell is strained slightly along each independent direction, its atoms are relaxed, and the elastic constants are read from the stresses, in the ground state's own method and magnetic order. The moduli are Hill's means for a dense polycrystal at 0 K. They say how a perfect crystal gives at first, and nothing of when it yields or breaks. Our DFT code, VASP or ABINIT gives the forces and stresses, and our own scripts fit the constants to them. Outside our DFT code they also relax the atoms, and they correct VASP's stress for its cutoff.", "caveats": ["The ground state's runs didn't search the filling of the open d or f shell, so a state of lower energy, perhaps with a gap, may have been missed."]}, "notes": ["VASP strained the relaxed crystal, in vdW-DF3-opt2."], "values": {"bulk_modulus_in_GPa": 194, "shear_modulus_in_GPa": 73, "Young's_modulus_in_GPa": 195}, "structure": {"origin_choice": 2, "cell": {"a": 8.16}, "sites": [["Fe", "8a", 0.125, 0.125, 0.125], ["Al", "16d", 0.5, 0.5, 0.5], ["O", "32e", 0.2649, 0.2649, 0.2649]], "relaxed_in": "vdW-DF3-opt2", "starting_structure": "a calculated one from the Materials Project"}, "notes_on_the_results": {"notes": ["Elastic constants in GPa (atoms relaxed under strains of about 2%): C₁₁ = 250, C₁₂ = 166, C₄₄ = 106.", "A polycrystal, by Hill's mean: bulk modulus 194 GPa, shear modulus 73.1 GPa, Young's modulus 195 GPa, Poisson's ratio 0.33."]}, "run_times": {"this_calculation": ["The learned potential PET-OMat, finite-difference Hessian to precondition DFT's relaxation, 3 runs (14 atoms): 9 to 13 s each on 4 vCPUs (Intel Xeon), summing to 33 s.", "VASP, vdW-DF3-opt2 relaxation in a fixed cell for the elastic constants, 3 runs (14 atoms, 10×10×10 k-mesh, spin-polarised): from 5.0 min (2 steps) to 40 min (4 steps) on 16 vCPUs (AMD EPYC), summing to 79 min.", "Together these used 21 vCPU-hours."]}}